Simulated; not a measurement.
{"formula": "Sr3Rh4Zn2", "space_group": "C2/m", "property": "relaxed structure and formation energy", "method": {"name": "r²SCAN", "program": "dft", "known_error": "On alloys and other crystals with few anions or none in our tests, it missed measured formation enthalpies by 0.05 eV per atom and volumes by 1.5% on average. Its competing phases and elements may have used any of our builds. Put on one zero, their energies agreed within 0.13 meV per atom in nine of ten, but about one magnetic run in fifty ended in another state."}, "notes": ["A learned potential took the relaxation's first steps, and DFT finished it. No distortion of lower symmetry was looked for, except any that an order of spins or orbitals brings, so the crystal may be unstable against one.", "The hull is built from a list of measured and predicted phases of these elements, in the same method. Most of those were relaxed by a learned potential and then loosely by DFT, which in a few left the potential's cell as it was.", "In our tests the cohesive energies of 22 transition metals missed by 0.4 eV per atom on average, and a compound carries its elements' errors in proportion.", "The states at the Fermi level are averaged over about 0.1 eV.", "A label such as Sr1 counts that element's sites, in the structure's order.", "The formation energy is relative to fcc Sr (ferromagnetic in r²SCAN, unlike the real metal; the moments lower that metal by about 8 meV per Sr atom), fcc Rh and hcp Zn.", "Our list of phases has no other structure of this formula, so none was compared."], "caution": "Some of these results are doubtful; see the notes after them.", "structure": {"cell": {"a": 10.973, "b": 4.343, "c": 8.516, "beta": 100.73}, "sites": [["Sr", "2a", 0, 0, 0], ["Sr", "4i", 0.3716, 0, 0.6234], ["Rh", "4i", 0.0818, 0, 0.6343], ["Rh", "4i", 0.2463, 0, 0.9222], ["Zn", "4i", 0.3338, 0, 0.2251]], "relaxed_in": "r²SCAN", "before_relaxation": {"source": "a guess, made by putting other elements into another crystal's structure, and relaxing or resizing it with learned potentials", "space_group": "C2/m", "cell": {"a": 10.917, "b": 4.319, "c": 8.595, "beta": 101.49}, "sites": [["Sr", "2a", 0, 0, 0], ["Sr", "4i", 0.3731, 0, 0.6219], ["Rh", "4i", 0.0835, 0, 0.6339], ["Rh", "4i", 0.2502, 0, 0.9227], ["Zn", "4i", 0.3311, 0, 0.2278]]}}, "values": {"formation_energy_eV_per_atom": -0.377, "energy_above_hull_meV_per_atom": 4, "cohesive_energy_eV_per_atom": 3.72, "band_gap_eV": 0.0, "states_at_fermi_level_per_eV_per_atom": 0.62, "unenhanced_sommerfeld_coefficient_mJ_per_K2_per_mol_of_atoms": 1.45, "density_g_per_cm3": 6.71, "volume_Å3_per_atom": 22.15, "magnetic_order": "ferromagnetic", "kind_of_order_is_decided_in_this_method": false, "net_moment_μB_per_formula_unit": 0.36, "dimensions_of_bonding": 3, "is_polar": false, "nearest_neighbours_Å": {"Rh–Rh": 2.54, "Rh–Zn": 2.57, "Sr–Rh": 2.9}, "neighbours": {"Sr1": "8 Rh (2 at 2.90, 2 at 3.40 and 4 at 3.50 Å, the nearest two 180° apart), 6 Zn (4 at 3.61 and 2 at 3.81 Å) and 4 Sr at 3.91 Å", "Sr2": "6 Rh (1 at 3.11, 2 at 3.16 and 3 at 3.20 Å), 4 Zn (1 at 3.25, 1 at 3.34 and 2 at 3.54 Å) and 5 Sr (2 at 3.76, 1 at 3.82 and 2 at 3.91 Å)", "Rh1": "2 Zn at 2.57 Å, 2 Rh at 2.63 and 2.76 Å and 6 Sr (2 at 3.16, 3 at 3.20 and 1 at 3.40 Å)", "Rh2": "3 Rh (2 at 2.54 and 1 at 2.76 Å), 3 Zn at 2.58 Å and 4 Sr (1 at 2.90, 1 at 3.11 and 2 at 3.50 Å)", "Zn": "5 Rh (2 at 2.57 and 3 at 2.58 Å) and 6 Sr at 3.25 to 3.61 Å"}, "lowest_mixture_of_other_formulas": [{"formula": "Sr3Rh3Zn", "space_group": "Cmcm", "share_of_atoms": 0.424, "formation_energy_eV_per_atom": -0.348, "structure_is_from": "Alexandria"}, {"formula": "Sr3Rh4Zn4", "space_group": "I-43m", "share_of_atoms": 0.333, "formation_energy_eV_per_atom": -0.441, "structure_is_from": "OQMD"}, {"formula": "Sr3Rh7Zn2", "space_group": "R-3m", "share_of_atoms": 0.242, "formation_energy_eV_per_atom": -0.355, "structure_is_from": "Alexandria"}], "energy_above_that_mixture_meV_per_atom": 4}, "notes_on_the_results": {"notes": ["The relaxed crystal is itself among the listed phases, one built by analogy with a form of Sr₃Pd₄Zn₂.", "The magnetic order is undecided, since the lowest states are too close to rank with confidence. DFT often gives a metal weak moments that the real one lacks, so this one's may not be real."]}, "run_times": {"relaxation_and_ground_state": ["The learned potential PET-MAD, first guess at the structure, which DFT may not use (9 atoms): 13 s on 4 vCPUs (AMD EPYC).", "r²SCAN single point, 2 runs (9 atoms): 14 s (60 k-points, spin-polarised) and 14 s (192 k-points, light settings) on 4 vCPUs (AMD EPYC).", "r²SCAN single point, 10 runs: from 9 s (9 atoms, 192 k-points, spin-polarised, light settings) to 35 s (18 atoms, 96 k-points, spin-polarised, light settings) on 16 vCPUs, summing to 2.5 min.", "r²SCAN relaxation, 2 runs (9 atoms): 18 s (480 k-points, 5 steps) and 24 s (200 k-points, spin-polarised, 6 steps) on 16 vCPUs (AMD EPYC).", "r²SCAN single point with band energies (9 atoms, 480 k-points, bands at 347 k-points, spin-polarised): 31 s on 16 vCPUs (AMD EPYC).", "Together these used 63 vCPU-minutes."]}}